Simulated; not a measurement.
{"reaction": "[Sr(C₂H₃O₂)(H₂O)₈]⁺ ⇌ [Sr(C₂H₃O₂)(OH)(H₂O)₆] + H₂O + H⁺", "what": "Loss of a proton from Sr(II) with 1 × acetate, at a net charge of +1", "ligand": {"name": "acetate", "as_a_neutral_molecule": "C₂H₄O₂", "SMILES_without_its_movable_protons,_and_with_its_donors_numbered": "[O-:1]C(C)=[O:2]"}, "about": "An equilibrium in water at 25 °C and infinite dilution, of the sort that decides what wet etches, cleans and polishes dissolve and keep in solution. A complex here has one central atom, and is given in its lowest form found, with whatever number of bound waters that has. Ions and ligands are crossed to fill series, so many of these species would really precipitate, polymerise or react further, or form too slowly to be seen, and none of that is considered.", "series": ["Loss of a proton from M(II) with 1 × acetate, at a net charge of +1", "Loss of a proton from Sr(II) with 1 × L, at a net charge of +1", "Loss of a proton from Sr(II) with n × acetate, at a net charge of +2 − n", "Loss of a proton from Sr(II) with 1 × acetate, at a net charge of q"], "method": {"solvent": "There are two models of the water, both inside a continuum. The fuller one gives each solute 12 explicit outer waters, beyond any that are bound to its centre. The other has no outer waters. The continuum has no hydrogen bonds, and hydrates small or highly charged ions too weakly, so without outer waters a reaction that neutralises charge is often too favourable by many powers of ten.", "structures": "The learned potential OrbMol-v2, with a cheap continuum and corrections from DFT, searched the number of bound waters, the donors, the protons' places, the shape and the conformation. The lowest forms were then relaxed in B3LYP-D4 by PySCF, in C-PCM water with SMD's radii, with def2-SVP on H to F, def2-TZVP on heavier atoms (less the main groups' f functions), and diffuse functions on N, chalcogens and halogens. They were ranked by their free energy in ωB97M-V, the main method, less 8 kJ/mol for each bound water, which is our estimate of its gain from outer waters. The lowest was given outer waters, as were any close second and any likely form with one or two more bound waters, which may last only among outer ones. The lowest of those was then taken, by that method and the potential's vibrations, or by DFT's own where those were in doubt. It's used in every method. The model with no outer waters uses the form from which that cluster was begun, which needn't be its own lowest. Except under its clusters, a species is described below as it is with no outer waters.", "outer_waters": "The learned potential searched about 250 arrangements of the outer waters on that form, and B3LYP-D4 relaxed the whole of the likeliest cluster in which the solute keeps its protons and ligands. Its vibrations are from one-sided differences of DFT's forces, less the potential's estimate of their anharmonic error. A solute X has the chemical potential of X(H₂O)₁₂, less that of (H₂O)₁₂ at a twelfth of the liquid's concentration. One minimum so stands for the liquid's many arrangements. Bound waters may come off as it relaxes, which leaves more than 12 outer ones, and those further ones are subtracted at water's own chemical potential. The solute's conformation isn't searched again among the waters, so it may keep an inner hydrogen bond that they would really open. A free ligand, or an ion with only water's ligands, usually has the mean of two or three independent searches. Any CCSD(T) value with outer waters is ωB97M-V's, plus what CCSD(T) changes in the reaction without them, in which each proton is for this counted as H₃O⁺ less H₂O. There is none if a species has another form among the waters.", "free_energies": "All methods share the terms for nuclear motion: a rigid rotor with B3LYP-D4's unscaled harmonic vibrations, from differences of its forces, with Grimme's free-rotor entropy for modes under about 100 cm⁻¹. Small imaginary wavenumbers, which waters' nearly free turns often give, count as real. The terms include the spin's multiplicity and the symmetry number, which for a complex and its clusters is that of its donors on the nearest ideal polyhedron, halved if it's chiral and its ligand isn't. A linear complex has the whole molecule's, if that is larger. Other forms, conformers and orbital degeneracy aren't counted. Solutes are at 1 mol/L, and water is the pure liquid.", "energies": "Final energies are single points by PySCF, in the def2-TZVPD basis with density fitting, in SMD's continuum of water at 25 °C, with SMD18's radii for Br and I and at least 2 Å for each metal. Elements past Kr have def2's scalar-relativistic core potentials, and there is no other relativity, no spin–orbit coupling and no counterpoise correction. The second continuum is C-PCM, with 1.2 times the van der Waals radii (1.32 Å for H, and at least 2.4 Å for metals) and no surface tensions. The values in a vacuum are on the same structures. There most ions with two or more negative charges don't bind their last electrons, which only the basis holds in.", "water": "With outer waters, a water molecule's chemical potential is the step from (H₂O)₁₂ to (H₂O)₁₃, by the means of about 16 searches of each. Without them, it's that of one molecule in the continuum, at 55.34 mol/L.", "protons": "With outer waters, the proton's chemical potential is calculated, as the step from (H₂O)₁₂ to H⁺(H₂O)₁₂. Without them it isn't calculated: its hydration free energy is −1112.5 kJ/mol, which Tissandier and colleagues derived from measurements (as given by Kelly, Cramer and Truhlar, J. Phys. Chem. B 111, 408).", "properties": "Charges, spins and Wiberg's bond orders are of ωB97M-V's orbitals in SMD, in intrinsic atomic orbitals that are built on the free atoms' Hartree–Fock orbitals. The frontier levels are that calculation's too, where the lowest empty one is often a diffuse state, and the dipole is about the centre of mass.", "tests": "Of 464 species that were searched again with twice the starts, 13 came out over 14 kJ/mol lower with outer waters, which is 2.5 powers of ten in a constant, and 13 as much higher. The largest fall was 25 kJ/mol. Of 925 searches of outer waters on ions that had several, 1 ended over 25 kJ/mol above their middle one, or the lower of two. Such a stray is left out, but wouldn't be noticed in a complex with a ligand, which nearly always has only one. In 189 reactions with no outer waters, ωB97M-V/def2-QZVPPD was 2.9 kJ/mol from the main method on average (4.2% of their free energies' mean size). In 189 reactions with no outer waters, ωB97M-V by Psi4 was 0.9 kJ/mol from the main method on average (1.3% of their free energies' mean size).", "runs": "The runs below include those on rival forms, whose warnings needn't apply to the forms that are used."}, "no_value_with_outer_waters": "No cluster of [Sr(C₂H₃O₂)(OH)(H₂O)₆] lasted in DFT: in 5 attempts, a hydroxide or hydronium ion split off.", "results": [{"model": "with no outer waters", "equation": "[Sr(C₂H₃O₂)(H₂O)₈]⁺ ⇌ [Sr(C₂H₃O₂)(OH)(H₂O)₆] + H₂O + H⁺", "known_error": "Against 184 pKa values of complexes and oxoacids that were measured, or follow from measured constants, ωB97M-V's values with no outer waters were 3.7 powers of ten off on average (61% of their mean size), with a mean error of −1.6. The other methods' average misses were: PBE0-D3(BJ) 3.7, r²SCAN-D4 3.6, LC-ωPBE-D3(BJ) 3.8, CCSD(T) 4.3 (on 98). Between like-charged cases that differ only in the ion or the ligand, the 1583 changes were off by 91% of their measured mean size, and 87% of the 1256 of a power of ten or more had the right sign. Within one oxidation state, the 564 changes were off by 118% of their measured mean size, and 85% of the 363 of a power of ten or more had the right sign. The check of ωB97M-V, whose marks were 2 powers of ten, 50% and 85%, was missed. For the 50 with this case's charges, the mean error was −2.6, with a standard deviation of 3.1. For the 4 with this ion, the mean error was −0.3. Too few have this ligand to give an error for those.", "pKa": {"ωB97M-V": 15.1, "PBE0-D3(BJ)": 16.6, "r²SCAN-D4": 15.3, "LC-ωPBE-D3(BJ)": 16.9}, "agreement": "The 4 methods agree in sign, and span 1.8, or 12% of ωB97M-V's value. They share the structures and the model of the water, whose errors aren't in that spread.", "in_another_continuum": {"ωB97M-V in C-PCM": 15.5}}], "free_energy's_parts_kJ_per_mol": {"ωB97M-V energy in a vacuum": 1113.1, "ωB97M-V SMD solvation": 147.1, "the protons' cited hydration": -1112.5, "B3LYP-D4 nuclear motion, with spin and symmetry": -61.5, "total with no outer waters": 86.2}, "species": [{"species": "[Sr(C₂H₃O₂)(H₂O)₈]⁺", "spin": "singlet", "coordination_number": 9, "shape": "capped square antiprismatic", "bonds_to_the_centre": [{"donor": "carboxyl O of C₂H₃O₂", "B3LYP-D4_lengths_Å": [2.62], "ωB97M-V_bond_orders": [0.06]}, {"donor": "H₂O", "B3LYP-D4_lengths_Å": [2.626, 2.642, 2.65, 2.658, 2.667, 2.689, 2.778, 2.786], "ωB97M-V_bond_orders": [0.05, 0.05, 0.05, 0.05, 0.05, 0.04, 0.04, 0.04]}], "ωB97M-V_charges_e": {"Sr": 1.78, "C₂H₃O₂": -0.79, "H₂O, on average": 0.0}, "most_positive_proton": {"on": "O", "ωB97M-V_charge_e": 0.422, "B3LYP-D4_bond_length_Å": 0.97}, "ωB97M-V_levels_eV": {"highest filled": -10.148, "lowest empty": 0.35}, "ωB97M-V_dipole_D": 12.76, "ωB97M-V_SMD_solvation_energy_kJ_per_mol": -331.1, "B3LYP-D4_zero_point_energy_kJ_per_mol": 627.2, "symmetry_number": 1, "searched": {"relaxations by the learned potential": 528, "constitutions ranked by DFT": 59, "forms that DFT began to relax": 10}, "other_forms": [{"form": "[Sr(C₂H₃O₂)(H₂O)₇]⁺", "spin": "singlet", "shape": "dodecahedral", "donors": {"carboxyl O of C₂H₃O₂": 1, "H₂O": 7}, "free_energy_above_it_with_no_outer_waters_kJ_per_mol": {"ωB97M-V": -4.8, "PBE0-D3(BJ)": -8.5, "r²SCAN-D4": -3.2, "LC-ωPBE-D3(BJ)": -11.1}}, {"form": "[Sr(C₂H₃O₂)(H₂O)₆]⁺", "spin": "singlet", "shape": "dodecahedral", "donors": {"carboxyl O of C₂H₃O₂": 2, "H₂O": 6}, "free_energy_above_it_with_no_outer_waters_kJ_per_mol": {"ωB97M-V": -12.0, "PBE0-D3(BJ)": -11.2, "r²SCAN-D4": -5.3, "LC-ωPBE-D3(BJ)": -19.3}}], "B3LYP-D4_harmonic_wavenumbers_cm⁻¹": "26i 16 31 41 43 54 58 67 67 70 75 85 86 89 94 100 102 105 107 122 140 140 159 164 165 173 177 182 187 190 205 209 212 222 223 249 255 264 268 278 323 335 340 350 354 383 443 459 476 547 619 623 634 658 812 950 1017 1048 1342 1402 1426 1456 1538 1561 1571 1574 1574 1575 1578 1597 1612 3041 3121 3158 3404 3446 3588 3661 3770 3771 3771 3772 3818 3823 3824 3827 3849 3849 3850 3850", "B3LYP-D4_atoms_Å": "Sr 0.000 0.000 0.000; O 2.397 -0.782 0.710; C 3.326 -1.371 0.084; C 4.614 -1.704 0.807; O 3.226 -1.701 -1.140; H 4.592 -1.378 1.854; H 4.789 -2.791 0.762; H 5.456 -1.221 0.286; O 1.634 0.371 -2.075; O -1.985 1.089 1.330; O 1.134 2.317 0.571; O -2.219 -0.952 -1.091; O -0.715 -2.257 1.274; O 0.820 0.217 2.646; O -1.018 1.822 -1.646; O 0.569 -2.462 -1.173; H 2.281 -0.360 -1.928; H 1.314 0.250 -2.981; H -2.882 0.733 1.240; H -1.889 1.289 2.274; H 1.232 2.510 1.516; H 0.780 3.132 0.182; H -2.382 -1.907 -1.138; H -2.517 -0.606 -1.946; H -0.277 -2.812 0.601; H -0.289 -2.488 2.113; H 0.439 -0.386 3.301; H 1.642 -0.220 2.343; H -1.959 2.055 -1.622; H -0.791 1.803 -2.588; H 1.539 -2.344 -1.302; H 0.212 -2.687 -2.045", "forms_compared_with_outer_waters": {"about": "Each is from its own search, and as DFT left it. Their free energies are by ωB97M-V and the learned potential's vibrations, and are unsure by about 10 kJ/mol. ", "forms": [{"form": "[Sr(C₂H₃O₂)(H₂O)₈]⁺", "spin": "singlet", "shape": "capped square antiprismatic", "donors": {"carboxyl O of C₂H₃O₂": 1, "H₂O": 8}, "free_energy_kJ_per_mol": 0}, {"form": "[Sr(C₂H₃O₂)(H₂O)₆]⁺", "spin": "singlet", "shape": "dodecahedral", "donors": {"carboxyl O of C₂H₃O₂": 2, "H₂O": 6}, "free_energy_kJ_per_mol": 16}]}, "its_clusters_with_outer_waters": [{"hydrogen_bonds_given_to_the_outer_waters": 13, "hydrogen_bonds_taken_from_them": 5, "ωB97M-V_charge_on_them_e": 0.35, "B3LYP-D4_bonds_to_the_centre_Å": {"carboxyl O of C₂H₃O₂": [2.707], "H₂O": [2.623, 2.658, 2.671, 2.687, 2.694, 2.745, 2.765, 2.84]}, "ωB97M-V_chemical_potential_less_that_with_no_outer_waters_kJ_per_mol": 7.8}], "the_first_cluster's_B3LYP-D4_atoms_Å": "Sr 0.000 0.000 0.000; O 2.663 -0.110 0.473; C 3.599 -0.696 -0.150; C 4.987 -0.678 0.458; O 3.414 -1.316 -1.242; H 5.211 0.312 0.882; H 5.011 -1.404 1.288; H 5.753 -0.959 -0.276; O 1.383 0.286 -2.268; O -2.133 0.912 1.354; O 0.762 2.183 1.311; O -1.914 -0.721 -1.753; O -1.469 -2.284 0.833; O 0.512 -0.829 2.435; O -0.828 2.199 -1.458; O 0.921 -2.475 -0.748; H 2.150 -0.302 -2.087; H 1.033 -0.005 -3.136; H -2.856 0.334 1.688; H -1.817 1.414 2.143; H 0.197 2.383 2.084; H 0.801 2.997 0.766; H -2.776 -1.009 -1.387; H -2.093 -0.078 -2.473; H -0.758 -2.905 0.610; H -1.542 -2.281 1.812; H -0.216 -1.049 3.042; H 1.217 -0.378 2.943; H -1.680 2.529 -1.085; H -1.054 1.920 -2.372; H 1.836 -2.219 -1.002; H 0.478 -2.719 -1.588; O 0.218 -0.671 -4.643; H 0.658 -0.857 -5.485; H -0.059 -1.541 -4.265; O -4.148 -0.776 2.244; H -4.303 -1.232 1.383; H -5.003 -0.420 2.528; O -3.914 -1.953 -0.216; H -3.050 -2.292 0.131; H -4.400 -2.729 -0.534; O -0.640 -2.722 -3.062; H -1.202 -3.470 -3.313; H -1.230 -2.076 -2.594; O -1.704 1.078 -3.841; H -2.311 1.430 -4.508; H -1.051 0.513 -4.318; O -3.156 2.915 -0.163; H -2.904 2.165 0.434; H -3.950 2.613 -0.629; O -1.210 0.302 5.312; H -0.354 0.050 5.691; H -1.476 -0.467 4.753; O -1.938 -1.750 3.582; H -2.105 -2.565 4.113; H -2.812 -1.445 3.246; O 2.893 0.459 3.109; H 2.723 1.406 3.224; H 2.906 0.325 2.123; O 0.926 4.117 -0.697; H 0.455 4.960 -0.628; H 0.283 3.496 -1.122; O -1.037 2.287 3.467; H -1.508 3.062 3.806; H -1.057 1.612 4.195; O -2.263 -4.009 5.109; H -3.025 -3.969 5.710; H -2.411 -4.811 4.584"}, {"species": "[Sr(C₂H₃O₂)(OH)(H₂O)₆]", "spin": "singlet", "coordination_number": 9, "shape": "distorted capped square antiprismatic", "bonds_to_the_centre": [{"donor": "carboxyl O of C₂H₃O₂", "B3LYP-D4_lengths_Å": [2.611, 2.618], "ωB97M-V_bond_orders": [0.06, 0.06]}, {"donor": "H₂O", "B3LYP-D4_lengths_Å": [2.606, 2.608, 2.69, 2.695, 2.696, 2.702], "ωB97M-V_bond_orders": [0.05, 0.05, 0.04, 0.04, 0.04, 0.04]}, {"donor": "OH", "B3LYP-D4_lengths_Å": [3.21], "ωB97M-V_bond_orders": ["under 0.03"]}], "ωB97M-V_charges_e": {"Sr": 1.77, "C₂H₃O₂": -0.92, "H₂O, on average": -0.04, "OH": -0.6}, "most_positive_proton": {"on": "O", "ωB97M-V_charge_e": 0.424, "B3LYP-D4_bond_length_Å": 0.97}, "ωB97M-V_levels_eV": {"highest filled": -10.053, "lowest empty": 0.434}, "ωB97M-V_dipole_D": 8.55, "ωB97M-V_SMD_solvation_energy_kJ_per_mol": -153.2, "B3LYP-D4_zero_point_energy_kJ_per_mol": 539.6, "symmetry_number": 1, "searched": {"relaxations by the learned potential": 176, "constitutions ranked by DFT": 20, "forms that DFT began to relax": 9}, "B3LYP-D4_harmonic_wavenumbers_cm⁻¹": "16 27 31 48 49 54 62 62 70 88 93 103 109 110 130 141 148 152 163 171 189 198 199 211 230 231 234 236 313 339 342 351 355 362 365 371 376 470 486 528 530 553 612 670 850 922 926 939 1004 1016 1045 1344 1401 1423 1466 1532 1580 1587 1600 1604 1607 1623 3038 3088 3094 3120 3122 3156 3225 3765 3766 3820 3820 3820 3821 3832 3842 3843", "B3LYP-D4_atoms_Å": "Sr 0.000 0.000 0.000; O 1.500 -0.582 -2.066; C 0.663 -1.403 -2.552; C 0.997 -2.118 -3.845; O -0.434 -1.663 -1.966; H 0.086 -2.408 -4.387; H 1.551 -3.039 -3.594; H 1.642 -1.499 -4.484; O -0.626 -2.188 1.275; O -1.416 2.791 0.715; O 1.163 2.422 0.207; O 2.244 -0.720 1.112; O -1.052 1.785 -1.724; O -0.390 1.066 2.452; O -2.613 0.434 0.470; H 0.390 1.408 2.912; H 0.265 2.818 0.404; H -1.844 3.630 0.935; H -2.964 0.091 1.305; H -1.876 1.536 -2.168; H 3.087 -0.406 0.750; H -0.883 -2.161 2.209; H -2.406 1.399 0.642; H 1.457 2.846 -0.613; H 2.360 -0.688 2.074; H -1.328 2.354 -0.949; H -1.231 -2.828 0.869; H -0.811 1.861 2.011"}], "run_times": ["a search by a learned potential (OrbMol-v2, with a cheap continuum), with single points by B3LYP-D4 in C-PCM water in PySCF, 2 runs (3 to 32 atoms): 18 to 741 s each on 8 vCPUs (AMD EPYC).", "relaxation of the likeliest forms by B3LYP-D4 in C-PCM water, in PySCF, 2 runs (31 to 32 atoms): 1,313 to 1,522 s each on 16 vCPUs (AMD EPYC).", "a search by a learned potential (OrbMol-v2, with a cheap continuum), with single points and forces by B3LYP-D4 in C-PCM water in PySCF, 3 runs (31 to 32 atoms): 1,008 to 1,237 s each on 8 vCPUs (AMD EPYC, Intel Xeon).", "relaxation of the likeliest forms by B3LYP-D4 in C-PCM water, in PySCF (29 atoms): 233 s on 8 vCPUs (AMD EPYC).", "relaxation of the likeliest forms by B3LYP-D4 in C-PCM water, in PySCF (3 atoms): 17 s on 4 vCPUs (AMD EPYC).", "vibrations by B3LYP-D4 in C-PCM water, in PySCF (3 atoms): 5 s on 4 vCPUs (AMD EPYC).", "def2-TZVPD single points in PySCF, in four functionals in SMD water, and in ωB97M-V also in C-PCM and a vacuum, 5 runs (3 to 29 atoms): 11 to 1,215 s each on 4 vCPUs (AMD EPYC, Intel Xeon).", "def2-TZVPD single points in PySCF, in four functionals in SMD water, and in ωB97M-V also in C-PCM and a vacuum (32 atoms): 819 s on 8 vCPUs (Intel Xeon).", "vibrations by B3LYP-D4 in C-PCM water, in PySCF, 4 runs (26 to 32 atoms): 1,094 to 2,005 s each on 16 vCPUs (AMD EPYC, Intel Xeon).", "a search of outer waters by a learned potential (OrbMol-v2, with a cheap continuum), 3 runs (62 to 68 atoms): 884 to 1,489 s each on 32 vCPUs (AMD EPYC, Intel Xeon).", "relaxation with outer waters by B3LYP-D4 in C-PCM water, in PySCF, 2 runs (64 to 68 atoms): 523 to 882 s each on 32 vCPUs (AMD EPYC).", "def2-TZVPD single points in PySCF, in three functionals in SMD water, 2 runs (62 to 68 atoms): 903 to 1,763 s each on 32 vCPUs (AMD EPYC).", "relaxation with outer waters by B3LYP-D4 in C-PCM water, in PySCF (62 atoms): 1,063 s on 16 vCPUs (AMD EPYC).", "vibrations with outer waters by B3LYP-D4 in C-PCM water, in PySCF, 4 runs (68 atoms): 3,056 to 4,071 s each on 32 vCPUs (AMD EPYC, Intel Xeon)."]}